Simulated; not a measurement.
{"formula": "GeSe2", "space_group": "Fdd2", "property": "core-level binding energy in X-ray photoemission", "of": {"line": "Se 3d5/2"}, "method": {"name": "HSE06 without the valence electrons' spin–orbit coupling, with a core electron taken out of one atom in a supercell of 54 atoms, and the valence electrons relaxed (ΔSCF)", "program": "dft", "known_error": "In our tests without moments, this calculation in HSE06 put 15 measured lines of elements past Ti too low by 0.4 to 2.8 eV, so only differences between one element's crystals should be set against measurements."}, "notes": ["The hole leaves the supercell charged. The DFT code adds 0.29 eV for its periodic images, with the electrons' permittivity of 5.5 to 6.4 that it gives in r²SCAN.", "Counted from the valence band's top, an energy tells as much of that top as of the atom's charge, and a spectrum that is counted from the Fermi level would lie higher.", "The sites of Se are numbered as the structure lists them, and a value without a site is the mean over its atoms.", "The energies are the calculation's own, with no measured line to set their scale. In the supercell, the DFT code's search for a lower state of the electrons was off. Satellites, vibrations and surfaces are left out.", "The remaining notes are on the crystal's structure and ground state.", "The gap in r²SCAN+rVV10 is typically 20 to 30% too narrow, by our tests."], "caution": "The crystal's structure or ground state is in some doubt; see the notes after the results.", "values": {"binding_energy_from_the_valence_band_top_eV": 52.53, "binding_energy_from_the_valence_band_top_by_site_eV": {"Se1": 52.56, "Se2": 52.55, "Se3": 52.47}, "counted_from": "the valence band's top"}, "structure": {"cell": {"a": 12.382, "b": 23.671, "c": 7.163}, "sites": [["Ge", "8a", 0, 0, 0], ["Ge", "16b", 0.1235, 0.1383, -0.0163], ["Se", "16b", 0.0484, 0.0746, 0.2051], ["Se", "16b", 0.0579, 0.1288, 0.6748], ["Se", "16b", 0.0866, 0.2306, 0.0891]], "relaxed_in": "r²SCAN+rVV10", "starting_structure": "a calculated one from the Materials Project"}, "ground_state": {"method": "r²SCAN+rVV10", "program": "dft", "energy_above_hull_meV_per_atom": 11, "magnetic_order": "none"}, "notes_on_the_results": {"notes": ["The same calculation in plain r²SCAN gives a mean of 53.89 eV. Part of that difference is the core's own, and alike in all of the element's crystals.", "The remaining notes are on the crystal's structure and ground state.", "The crystal lies 11 meV per atom above another structure of this formula, one from the Materials Project in space group I-42d."]}, "run_times": {"this_property": ["HSE06 single point (18 atoms, 12 k-points): 52 s on 16 vCPUs (AMD EPYC).", "r²SCAN DFPT permittivity and Born charges with their ground state (18 atoms, 48 k-points, further k-points of its own for the field's response): 1.8 min on 16 vCPUs (AMD EPYC).", "pydefect, image-charge correction: 1 s on 4 vCPUs (Intel Xeon).", "HSE06 ΔSCF core-level binding energy from a ground state and a spin-polarised core-hole run, 3 runs (54 atoms, 4 k-points): 23 to 26 min each on 32 vCPUs (AMD EPYC), summing to 76 min.", "r²SCAN+rVV10 single point (18 atoms, 12 k-points): 19 s on 4 vCPUs (AMD EPYC).", "r²SCAN single point (18 atoms, 12 k-points): 21 s on 4 vCPUs (AMD EPYC).", "r²SCAN ΔSCF core-level binding energy from a ground state and a spin-polarised core-hole run, 3 runs (54 atoms, 4 k-points): 2.3 to 2.7 min each on 16 vCPUs (AMD EPYC), summing to 7.4 min.", "Together these used 43 vCPU-hours."]}}